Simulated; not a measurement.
{"defect": "In in place of Al", "place": "5.7 Å into the amorphous Al₂O₃ from interface 1, bixbyite In₂O₃(001) under amorphous Al₂O₃", "stack": "amorphous Al₂O₃ on bixbyite In₂O₃(001)", "series": ["In on the Al site of amorphous Al₂O₃ in a stack of amorphous Al₂O₃ on bixbyite In₂O₃(001), by its depth at interface 1, bixbyite In₂O₃(001) under amorphous Al₂O₃"], "model": "The clean cell has 230 atoms and is 10.2 × 10.2 Å in the plane. It repeats 15 Å of bixbyite In₂O₃ and 12 Å of amorphous Al₂O₃, with no vacuum. The periodic stack has 15 Å of bixbyite In₂O₃(001), at its own lattice, and 12 Å of amorphous Al₂O₃, with two abrupt interfaces and no hydrogen. The glass was melted and quenched between the crystal's faces, with springs to keep the crystal whole, on the learned potential NEP89, and then annealed on the learned potential PET-MAD, while a restraint kept the layers from polarising along the normal. This one was chosen from 8 that r²SCAN relaxed, by their energies, gaps, built-in fields and odd coordinations. r²SCAN aged it by keeping whichever of 140 local disturbances lowered it, and relaxed its atoms and its period. It is one model of many possible local structures. The disorder of so small a cell leaves a built-in field of about 0.5 V/nm in the film, in HSE06, which shifts its levels with depth.", "method": "Plane-wave PAW DFT in our DFT code, with waves that fade out about a cutoff of 510 eV and end at 561, the one k-point (¼, ¼, ¼) and 0.01 eV of Gaussian smearing. The meta-GGA r²SCAN and the screened hybrid HSE06 each relaxed all the atoms, at a fixed lattice. The learned potential PET-MAD, which knows no charge, relaxed 44 starts near this site and proposed 10 forms. Rough neutral single points, and then the relaxed states' orbitals, suggested which charges could be stable with the Fermi level between about -0.2 and 4.2 eV on HSE06's scale below. No charge past ±4 was tried, nor past ±2 in a cell that differs from the clean one only by an O atom or an added H. r²SCAN relaxed the likeliest forms, and some that were built by rule, with the charge +2, +1, 0 or −1. In each charge that it held, it also relaxed any new form among the lowest two that another learned potential found from those forms and 32 or more distortions. That search had two rounds, whose starts and forms are counted together, repeats included. The second had more and other distortions, and handed up to twice as many forms to r²SCAN. HSE06 relaxed the lowest of them and further starts, with the charge 0 or −1. Each charge's lowest state was then solved again, in every functional, with a free spin and a search for lower electronic states. A charge counts only if it stays at the defect. Its periodic images are removed by this study's own solution of Komsa and Pasquarello's model, with a Gaussian charge and a fitted dipole between layers of calculated permittivity, lined up at the far atoms. As a check, HSE06 relaxed each state again in a cell of twice the area, without that search. A layer's band edges are calculated apart, in the same functional on a k-mesh, and lined up by the potential at its inner atoms. They are the bulk material's, and lack a thin layer's confinement, though a monolayer's are those of the lone sheet. A crystal's have r²SCAN's shift from spin–orbit coupling, which nothing else has, and a glass's lie in the tails of its bands. No energy has vibrations or temperature.", "known_errors": "Against 10 measured levels of dangling bonds at Si and SiC under SiO₂, HSE06 was 0.58 eV off on average (28% of the gap). That failed our check, as it did no better between like cases than predicting no change. On Si its +1/0 levels were on average 0.31 eV too low (28%), and its 0/−1 levels 0.13 eV too high (12%). On SiC those of a C adatom over a second-layer C, which may not be the measured centre, were 2.01 eV too high (62%). Against 46 measured levels of main-group defects in bulk crystals, placed in the middle of such stacks' channels, HSE06 gave a value for 43, and was 0.13 eV off on average (7% of the gap). That missed our marks, but beat predicting no change between like cases. Against 24 measured levels of transition metals placed likewise, HSE06 was 0.18 eV off on average (13% of the gap). That passed our check. Against 9 measured levels in insulators, which are less surely assigned, HSE06 gave a value for 7, and was 0.54 eV off on average (8% of the insulator's calculated gap), mostly too low. That missed our marks, but beat predicting no change between like cases. Against 36 measured valence offsets at insulators, HSE06 was 0.73 eV off on average (36% of their size), mostly too low. That missed our marks, but beat predicting no change between like cases. HSE06's isotropic hyperfine couplings were a median of 22% from 9 measured ones. That missed our marks, but beat predicting no change between like cases. A 4×4 k-mesh moved r²SCAN's formation energies of seven defects by up to 0.03 eV (about 1%) in a stack on Si that is 12 Å wide, and a Si vacancy's by 0.18 eV (about 5%) in one of 11 Å. The search for forms had one round unless the method says two, and it can miss a lower one, above all in a glass. After one round, a harder search put some charge over 0.1 eV lower in r²SCAN in 18 of 70 random defects, by 0.55 eV on average (19% of those formation energies) and up to 1.3. After two, a third round did so in 8 of 50 others, by 0.47 eV on average (23% of those formation energies) and up to 1.0. A state with fewer than two unpaired electrons had our DFT code's light search for lower electronic states, and its standard one lowered none of 180 such states. In 139 defects, VASP's r²SCAN levels on the same structures differed by 0.02 eV on average (0.8% of the first layer's HSE06 gap).", "notes": ["None of the other charges that were tried gave HSE06 a deep level in that range. This cell can't show a shallow level.", "The defect may have further levels in its own layer's wider gap, since a charge whose orbital lies in the bands of bixbyite In₂O₃ can't be kept on it here.", "In HSE06 the valence band of amorphous Al₂O₃ reaches into the gap of bixbyite In₂O₃, to 0.06 eV, so a level or a Fermi level under that lies in that band."], "conventions": "Edges, levels and orbitals count from each functional's own valence edge of bixbyite In₂O₃, where that layer comes nearest to the defect. A formation energy has the Fermi level there, and exchanges atoms with tetragonal In and fcc Al. A solid element has its r²SCAN structure, a dense k-mesh, and no spin unless it's Cr, Mn, Fe, Co or Ni. A hybrid's energy for a metal is a doubtful zero, as the program often warned there of an unstable state, and its search lowered Co and Ni by 0.1 to 0.3 eV an atom. Atoms keep their numbers in the clean stack. The near atoms' places count from the defect's centre, with z across the layers. Each is at its periodic image nearest that, so a bond may cross the cell's edge. An IAO charge is an atom's charge in our DFT code's intrinsic atomic orbitals.", "the_site_in_the_clean_stack_in_HSE06": {"atoms": [{"atom": "Al148", "bonds_angstrom": ["O 1.771", "O 1.815", "O 1.879", "O 1.930", "O 2.006", "O 2.046"], "iao_charge": 1.27}]}, "band_edges_eV": {"HSE06": {"bixbyite In₂O₃": {"valence": 0.0, "conduction": 2.6}, "amorphous Al₂O₃": {"valence": 0.06, "conduction": 5.5}}, "HISS": {"bixbyite In₂O₃": {"valence": 0.0, "conduction": 3.55}, "amorphous Al₂O₃": {"valence": -0.01, "conduction": 6.49}}, "TASK": {"bixbyite In₂O₃": {"valence": 0.0, "conduction": 2.67}, "amorphous Al₂O₃": {"valence": 0.13, "conduction": 6.24}}, "r²SCAN": {"bixbyite In₂O₃": {"valence": 0.0, "conduction": 1.67}, "amorphous Al₂O₃": {"valence": 0.17, "conduction": 4.55}}, "G₀W₀ from HSE06, in the bulk crystal, on HSE06's scale, with no like correction to the defect's levels": {"known_error": "G₀W₀'s edges aren't shown to be better than the hybrids'. It has no vertex terms or vibrations, its gap of Si is 1.41 eV, or 26% over the 1.12 measured at room temperature, and a start from r²SCAN made seven crystals' gaps 6 to 15% narrower.", "bixbyite In₂O₃": {"valence": -0.86, "conduction": 2.54}}}, "lowest held charges as the Fermi level rises through the gap of bixbyite In₂O₃": {"HSE06": ["0"], "HISS": ["0"], "TASK": ["0"], "r²SCAN": ["0"]}, "charge_states": [{"charge": "0", "formation_energy_eV": {"HSE06": 5.17, "HISS": 5.17, "r²SCAN": 5.06}, "in_HSE06": {"net_spin_moment_mu_B": 0, "atoms": [{"atom": "In231", "bonds_angstrom": {"O230": 1.955, "O191": 2.023, "O198": 2.099, "O170": 2.155, "O165": 2.163, "O210": 2.273}, "iao_charge": 1.29}], "new_bonds_angstrom": {"O165–In231": 2.16, "O170–In231": 2.15, "O191–In231": 2.02, "O198–In231": 2.1, "O210–In231": 2.27, "O230–In231": 1.95}, "largest_move_of_a_host_atom_angstrom": {"within 5 Å": 0.32, "beyond": 0.09}, "included_correction_for_periodic_images_eV": 0.0, "near_atoms_angstrom": {"In231": [0.0, 0.0, 0.0], "O230": [0.25, 1.29, -1.45], "O191": [1.58, 0.21, 1.24], "O198": [-0.56, -1.6, 1.24], "O170": [1.02, -1.65, -0.94], "O165": [-1.9, 0.87, 0.54], "O210": [-1.83, -0.93, -0.98], "Al150": [-2.29, -1.29, 0.78], "Al141": [0.51, -2.92, 0.27], "Al131": [1.02, -1.3, 2.53], "Al159": [1.66, 0.97, -2.38], "Al135": [2.71, 1.37, 0.59], "Al133": [-2.8, 0.72, -1.28], "O182": [1.76, -2.57, 1.49], "Al155": [-2.04, 2.33, 1.55], "O187": [0.18, -0.09, 3.53], "O225": [2.94, 1.54, -1.24]}}, "change of HSE06's formation energy in a cell of twice the area, eV": -0.02, "higher_forms_without_the_electronic_search": {"r²SCAN": [{"eV_higher": 0.4, "net_spin_moment_mu_B": 0, "new_bonds_angstrom": {"Al128–O165": 2.11, "Al132–O191": 2.06, "O165–In231": 2.19, "O186–In231": 2.42, "O191–In231": 2.06, "O198–In231": 2.1, "O230–In231": 1.99}, "broken_bonds_angstrom": {"Al131–O191": 2.54, "Al149–O186": 3.23}}]}}], "to_add_to_HSE06's_formation_energies_eV": {"with In from bixbyite In₂O₃ that is in equilibrium with the element O": 4.08, "with Al from amorphous Al₂O₃ that is in equilibrium with the element O": -7.49}, "charges_tried_and_not_held": {"HSE06": {"−1": "an electron lay in the stack's own empty states, wholly or in part"}, "r²SCAN": {"+2": "the charge or a change of bonds went elsewhere in the stack", "+1": "the charge or a change of bonds went elsewhere in the stack", "−1": "an electron lay in the stack's own empty states, wholly or in part"}}, "agreement_of_the_functionals": {"formation_energies_of_one_sign": "1 of 1"}, "run_times": ["r²SCAN relaxation in our DFT code (230 atoms): 73 s on 16 vCPUs (AMD EPYC).", "search of the defect's forms with the learned potential PET-MAD, 2 runs (230 atoms): 199 to 306 s each on 16 vCPUs (AMD EPYC, Intel Xeon).", "r²SCAN single point with a search for lower states in our DFT code (230 atoms): 100 s on 16 vCPUs (AMD EPYC).", "r²SCAN rough single points on the proposed forms in our DFT code, 4 runs (230 atoms): 34 to 143 s each on 16 vCPUs (AMD EPYC 9755, Intel Xeon 6975P-C).", "r²SCAN relaxation in our DFT code, 7 runs (230 atoms): 10 to 24 s each on one H100.", "relaxations with a learned potential, and not DFT, 2 runs (230 atoms): 9 to 13 s each on one shared H100.", "r²SCAN single point with a search for lower states in our DFT code (230 atoms): 11 s on one H100.", "HSE06 relaxation in our DFT code (230 atoms): 186 s on 16 vCPUs (AMD EPYC).", "HSE06 single point with a search for lower states in our DFT code (230 atoms): 371 s on 32 vCPUs (AMD EPYC).", "HSE06 relaxation in our DFT code, 3 runs (230 to 460 atoms): 13 to 29 s each on one H100.", "HSE06 single point with a search for lower states in our DFT code (230 atoms): 29 s on one H100.", "HISS single point with a search for lower states in our DFT code (230 atoms): 42 s on one H100.", "HISS single point with a search for lower states in our DFT code (230 atoms): 462 s on 32 vCPUs (AMD EPYC).", "TASK single point with a search for lower states in our DFT code (230 atoms): 11 s on one H100.", "TASK single point with a search for lower states in our DFT code (230 atoms): 94 s on 16 vCPUs (AMD EPYC).", "HSE06 relaxation in our DFT code (460 atoms): 26 s on one H200."]}